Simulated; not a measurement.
{"formula": "Al2O3", "space_group": "R-3c", "property": "a dopant's or impurity's charge states, levels and formation energy", "of": {"defect": "Zn on Al's site"}, "series": ["Guests on Al's site in Al2O3 (R-3c)", "Zn on Al's site in different crystals"], "results": {"r²SCAN": {"method": {"name": "r²SCAN supercell at one k-point, searched from several starting structures in PBEsol, corrected for its size, and set against HSE06's band edges, with the energies of the states that are stable or nearly so from a larger supercell of 190 atoms", "program": "VASP 6.6.1 for the supercells and the alignment of the band edges, and our DFT code for the host's permittivities, gap in HSE06 and competing phases, with our own scripts for the search, the relaxations and the size correction", "known_error": "As it's run here, 23 levels of single acceptors were 0.20 eV from measured ones on average, or 48% of their mean depth, and mostly too deep. It gave no value for 1 more, which may be the harder ones. The tests of the method as it's run here weren't blind: the calculation, and our rules for which values count, were refined after results on those cases had been seen, though nothing was fitted to them. With earlier builds and no larger supercell, a blind test missed our pass mark on 15 acceptors, whose depths were 0.20 eV from measured ones on average (75% of the mean depth), and mostly too large. Localised holes have come out as much as 0.8 eV too deep, which for Zn in Ga₂O₃ was 108% of the measured depth. Formation energies were checked only for 8 interstitial 3d metals in Si, and were 0.43 eV (16%) from measured ones on average, and mostly too low.", "formation_energies": "They are VASP's, all lowered by 0.11 eV, which is our DFT code's difference from it on single points at a charge of −1, each with its own elements. That is because VASP's PAW files here are lighter."}, "values": {"host_band_gap_in_HSE06_eV": 8.11, "stable_charges": [0, -1], "further_charges_may_be_stable": true, "transition_levels": [{"charges": "0/-1", "rests_on": "the carrier's orbital in the distorted cell without it, which avoids self-interaction", "above_valence_band_eV": 2.03, "below_conduction_band_eV": 6.08, "kind": "hole localised at the defect"}], "formation_energy_with_fermi_level_at_valence_band_top_eV": {"0": 2.15, "-1": 4.18}, "formation_energy_with_fermi_level_in_mid_gap_eV": 0.12, "growth_for_these_energies": {"favours_the_defect": "most", "chemical_potentials_from_elements_at_0_K_eV": {"Zn": -2.65, "Al": -6.62}, "in_equilibrium_with": ["O₂ gas at 1000 K and 1 bar", "solid ZnAl₂O₄ from the Materials Project"]}, "unpaired_electrons": {"0": 1, "-1": 0}}, "bader_charges": {"method": "Bader's partition of r²SCAN's density in our DFT code, on VASP's structures and spins, in units of e. They are usually much smaller than formal charges.", "by_the_cell's_charge": {"−1": {"guest": 1.36, "atom_that_it_replaces": 2.6, "nearest_neighbours": [{"element": "O", "count": 6, "mean_charge": -1.67, "in_the_perfect_crystal": -1.73}]}}}, "second_code": {"method": "Our DFT code repeated the stable states in r²SCAN as single points on VASP's structures and spins, with its own PAW files and its own energies of the elements. It then searched each for a lower electronic state, with the spin free and the atoms held. The structures, the band edges, any change in a larger supercell and any hydrogen-like estimate are taken from the first calculation, so those aren't checked. For a localised carrier only the closed shell at its structure was repeated, since its energy is taken from that.", "levels_above_valence_band": {"(0/−1)": {"VASP_eV": 2.03, "dft_eV": 1.98, "difference_as_percent_of_the_gap": -0.6}}, "formation_energy_from_the_elements_in_mid_gap": {"VASP_eV": 4.21, "dft_eV": 4.1, "difference_as_percent": -2.7}, "search_by_charge": {"−1": "It found no state more than 0.05 eV lower."}}}, "HSE06": {"method": {"name": "HSE06 supercell at one k-point, with the atoms relaxed from where r²SCAN left them after a search in PBEsol, and also from where the other hybrid did, and corrected for its size, with r²SCAN's changes of energy in a larger supercell of 190 atoms", "program": "Our DFT code, after the semilocal runs in VASP 6.6.1, with our own scripts for the search, the relaxations and the size correction", "known_error": "As it's run here, 22 levels of single acceptors were 0.12 eV from measured ones on average, or 29% of their mean depth. It gave no value for 2 more, which may be the harder ones. The tests of the method as it's run here weren't blind: the calculation, and our rules for which values count, were refined after results on those cases had been seen, though nothing was fitted to them. It usually binds a localised hole less deeply than the study in r²SCAN does."}, "values": {"host_band_gap_eV": 8.12, "stable_charges": [1, 0, -1], "further_charges_may_be_stable": true, "transition_levels": [{"charges": "+1/0", "above_valence_band_eV": 0.61, "below_conduction_band_eV": 7.51}, {"charges": "0/-1", "above_valence_band_eV": 1.02, "below_conduction_band_eV": 7.1}], "capture_of_a_carrier": {"charge_before": 0, "captures": "electron", "zero_phonon_line_eV": 7.1, "relaxation_energy_eV": 0.85, "mean_phonon_energy_meV": 82, "huang_rhys_factor": 10.3, "classical_barrier_to_nonradiative_capture_eV": 11.57, "emission_peak_if_radiative_eV": 6.25, "emission_width_at_300_K_eV": 0.65}}}, "DD-RSH-CAM": {"method": {"name": "DD-RSH-CAM supercell at one k-point, with the atoms relaxed from where r²SCAN left them after a search in PBEsol, and also from where the other hybrid did, and corrected for its size, with r²SCAN's changes of energy in a larger supercell of 190 atoms", "program": "Our DFT code, after the semilocal runs in VASP 6.6.1, with our own scripts for the search, the relaxations and the size correction", "known_error": "As it's run here, 20 levels of single acceptors were 0.53 eV from measured ones on average, or 122% of their mean depth, and mostly too deep. We count that as a miss. It gave no value for 4 more, which may be the harder ones. The tests of the method as it's run here weren't blind: the calculation, and our rules for which values count, were refined after results on those cases had been seen, though nothing was fitted to them. Localised holes have come out over 1 eV too deep, which for Li in MgO is over 150% of the measured depth."}, "values": {"host_band_gap_eV": 9.99, "stable_charges": [1, 0, -1], "further_charges_may_be_stable": true, "transition_levels": [{"charges": "+1/0", "above_valence_band_eV": 1.95, "below_conduction_band_eV": 8.04}, {"charges": "0/-1", "above_valence_band_eV": 2.29, "below_conduction_band_eV": 7.7}], "capture_of_a_carrier": {"charge_before": 0, "captures": "electron", "zero_phonon_line_eV": 7.7, "relaxation_energy_eV": 1.65, "mean_phonon_energy_meV": 74, "huang_rhys_factor": 22.1, "classical_barrier_to_nonradiative_capture_eV": 5.57, "emission_peak_if_radiative_eV": 6.05, "emission_width_at_300_K_eV": 0.87}}}}, "agreement": "The functionals r²SCAN, HSE06 and DD-RSH-CAM agree that this defect can turn negative (an acceptor level), but not on whether it can also turn positive (a donor level): in r²SCAN it is stable at a charge of 0 and −1; in HSE06 and DD-RSH-CAM at +1, 0 and −1. A level counts here however deep it is, and needn't dope the crystal. In r²SCAN a state at a disputed charge isn't counted, so that difference may not be real. Further charges may be stable in each. Of the levels that can be compared, (0/−1) differs most: r²SCAN, HSE06 and DD-RSH-CAM put it 25%, 13% and 23% of the way up their gaps, and differ by 12% of the gap. These results aren't independent: the hybrids start from r²SCAN's structures and spins, or from each other's, and try no other charge, and r²SCAN takes HSE06's band edges. At a charge of +1 the two hybrids ended in different structures. Each tried the other's only where its notes say so, and no value of r²SCAN's comes from either.", "formation_energy_from_the_elements_in_mid_gap": {"about": "The guest comes from its element at 0 K, and any atom that it replaces returns to its own, so no compound limits their chemical potentials. The Fermi level is in the middle of HSE06's gap, and each method has its own lowest charge there. The elements have r²SCAN's structures and magnetic orders in each method, but for weak moments and moves worth under 0.05 eV, and any change that r²SCAN found in a larger supercell is added in each. Unless it's noted otherwise, the r²SCAN and rev-vdW-DF2 values are VASP's, shifted by our DFT code's difference from it on single points in r²SCAN. The HSE06 value comes from the same code and supercells as its levels, with no dispersion forces. The rev-vdW-DF2 value comes from single points in VASP on r²SCAN's structures and spins, at each charge within 0.5 eV of the lowest in r²SCAN. HSE06's and rev-vdW-DF2's formation energies haven't been checked against measurements.", "r²SCAN": {"program": "VASP, shifted towards our DFT code", "charge": -1, "energy_eV": 4.1}, "HSE06": {"program": "our DFT code", "charge": -1, "energy_eV": 3.96, "by_charge_with_fermi_level_at_valence_band_top_eV": {"+1": 6.39, "0": 7.0, "−1": 8.02}}, "rev-vdW-DF2": {"program": "VASP, shifted towards our DFT code", "charge": -1, "energy_eV": 4.18}, "agreement": {"on_the_sign": "they agree", "spread_eV": 0.22, "spread_as_percent_of_the_mean_size": 5}}, "explaining_quantities": {"about": "These are for the first supercell, and the charges that came out stable, except those whose energy is only an estimate. Each functional relaxes from the last one's structure, and stops once it's predicted to gain under 8 meV more (16 in r²SCAN, after its first step), so distances may be a few hundredths of an Å off its own minimum, or still the last one's. One k-point can split bonds that should be equal, by as much as 6% for a soft centre in a narrow gap, and so a splitting of that size doesn't show a real distortion. A guest's move off its site may be false too. Orbitals are Kohn–Sham ones at the supercell's one k-point, which misses the band edges, and count from that functional's own valence-band top with no correction for the cell's charge, so they aren't transition levels. The nearest atoms needn't all be bonded.", "host_band_edges_on_r²SCAN's_structure_with_the_mean_potentials_aligned": {"r²SCAN": {"valence_band_top_eV": 0.0, "conduction_band_bottom_eV": 7.15}, "HSE06": {"valence_band_top_eV": -0.88, "conduction_band_bottom_eV": 7.23}}, "host_static_permittivity_in_r²SCAN_principal_values": [9.4, 9.4, 11.4], "r²SCAN": {"moments_and_shares": "within VASP's atomic spheres", "nearest_atoms_of_the_replaced_atom_Å": {"O": [1.86, 1.86, 1.86, 1.97, 1.97, 1.97]}, "by_charge": {"0": {"nearest_atoms_Å": {"O": [1.91, 1.91, 1.95, 2.03, 2.04, 2.12]}, "guest_off_its_site_Å": 0.04, "largest_move_of_a_host_atom_Å": 0.13, "percent_of_the_trapped_carrier_on_the_guest": 39}, "-1": {"no_atom_moved_in_this_functional": true, "nearest_atoms_Å": {"O": [1.93, 1.93, 1.94, 2.18, 2.18, 2.19]}, "guest_off_its_site_Å": 0.17, "largest_move_of_a_host_atom_Å": 0.15, "the_cell's_moment_μB": 0, "highest_filled_orbital": {"eV": 0.8, "percent_on_the_guest": 26}, "lowest_empty_orbital": {"eV": 8.08, "percent_on_the_guest": 6}}}}, "HSE06": {"moments_and_shares": "Hirshfeld's and Voronoi's, in our DFT code", "nearest_atoms_of_the_replaced_atom_Å": {"O": [1.86, 1.86, 1.86, 1.97, 1.97, 1.97]}, "by_charge": {"+1": {"nearest_atoms_Å": {"O": [1.92, 1.92, 1.93, 2.05, 2.06, 2.07]}, "guest_off_its_site_Å": 0.03, "largest_move_of_a_host_atom_Å": 0.1, "the_cell's_moment_μB": 2, "moment_on_the_guest_μB": 0.22, "highest_filled_orbital": {"eV": -0.07, "percent_on_the_guest": 1}, "lowest_empty_orbital": {"eV": 1.13, "percent_on_the_guest": 13}}, "0": {"nearest_atoms_Å": {"O": [1.93, 1.93, 1.96, 2.06, 2.07, 2.13]}, "guest_off_its_site_Å": 0.06, "largest_move_of_a_host_atom_Å": 0.15, "the_cell's_moment_μB": 1, "moment_on_the_guest_μB": 0.15, "highest_filled_orbital": {"eV": 0.37, "percent_on_the_guest": 10}, "lowest_empty_orbital": {"eV": 1.28, "percent_on_the_guest": 17}}, "-1": {"no_atom_moved_in_this_functional": true, "nearest_atoms_Å": {"O": [1.93, 1.93, 1.94, 2.18, 2.18, 2.19]}, "guest_off_its_site_Å": 0.17, "largest_move_of_a_host_atom_Å": 0.15, "the_cell's_moment_μB": 0, "highest_filled_orbital": {"eV": 0.58, "percent_on_the_guest": 13}, "lowest_empty_orbital": {"eV": 9.08, "percent_on_the_guest": 3}}}}, "DD-RSH-CAM": {"moments_and_shares": "Hirshfeld's and Voronoi's, in our DFT code", "nearest_atoms_of_the_replaced_atom_Å": {"O": [1.86, 1.86, 1.86, 1.97, 1.97, 1.97]}, "by_charge": {"+1": {"nearest_atoms_Å": {"O": [1.87, 1.88, 1.92, 2.16, 2.43, 2.47]}, "guest_off_its_site_Å": 0.35, "largest_move_of_a_host_atom_Å": 0.22, "the_cell's_moment_μB": 2, "moment_on_the_guest_μB": 0.03, "highest_filled_orbital": {"eV": -0.02, "percent_on_the_guest": 5}, "lowest_empty_orbital": {"eV": 4.34, "percent_on_the_guest": 4}}, "0": {"nearest_atoms_Å": {"O": [1.89, 1.93, 1.93, 2.14, 2.2, 2.4]}, "guest_off_its_site_Å": 0.24, "largest_move_of_a_host_atom_Å": 0.23, "the_cell's_moment_μB": 1, "moment_on_the_guest_μB": 0.02, "highest_filled_orbital": {"eV": 0.22, "percent_on_the_guest": 6}, "lowest_empty_orbital": {"eV": 4.6, "percent_on_the_guest": 3}}, "-1": {"nearest_atoms_Å": {"O": [1.94, 1.94, 1.94, 2.18, 2.18, 2.18]}, "guest_off_its_site_Å": 0.17, "largest_move_of_a_host_atom_Å": 0.16, "the_cell's_moment_μB": 0, "highest_filled_orbital": {"eV": 0.36, "percent_on_the_guest": 7}, "lowest_empty_orbital": {"eV": 11.04, "percent_on_the_guest": 3}}}}}, "structure": {"host": {"relaxed_in": "r²SCAN", "relaxed_by": "our DFT code", "cell": {"a": 4.759, "c": 12.996}, "sites": [["Al", "12c", 0, 0, 0.1481], ["O", "18e", 0.3064, 0, 0.25]], "starting_structure": "a measured one from the Crystallography Open Database"}, "defect_in_r²SCAN": {"supercell_vectors_Å": [[-4.759, -8.244, 0.0], [-9.519, 0.0, 0.0], [-4.759, -2.748, -8.664]], "the_16_nearest_atoms_from_the_guest_by_charge_Å": {"0": [["O", 0.78, -1.55, -0.81], ["O", 0.98, 1.43, -0.8], ["O", -1.77, 0.12, -0.83], ["O", -0.75, 1.27, 1.4], ["O", -0.71, -1.3, 1.41], ["O", 1.53, 0.03, 1.46], ["Al", 0.04, 0.0, 2.68], ["Al", -2.39, 1.37, 0.5], ["Al", 2.39, 1.36, 0.55], ["Al", 0.02, -2.76, 0.53], ["O", -1.44, -2.74, -0.8], ["O", -1.64, 2.64, -0.8], ["Al", -2.39, -1.38, -1.64], ["Al", 0.0, 2.76, -1.65], ["O", 3.11, 0.11, -0.79], ["Al", 2.41, -1.37, -1.65]], "-1": [["O", 1.0, 1.49, -0.71], ["O", -1.8, 0.12, -0.71], ["O", 0.79, -1.62, -0.71], ["O", -0.78, 1.3, 1.56], ["O", 1.52, 0.02, 1.57], ["O", -0.74, -1.33, 1.57], ["Al", 0.0, 0.0, 2.73], ["Al", 2.35, 1.36, 0.65], ["Al", -2.36, 1.35, 0.65], ["Al", 0.0, -2.72, 0.65], ["Al", 0.0, 2.76, -1.52], ["Al", 2.39, -1.38, -1.52], ["Al", -2.39, -1.38, -1.52], ["O", 3.11, 0.11, -0.67], ["O", -1.65, 2.64, -0.67], ["O", -1.46, -2.75, -0.67]]}}}, "notes": {"on all the methods": ["Charges from +1 to −3 were calculated, in a supercell of 80 atoms whose images lie 9.5 Å apart. There, at one mean-value k-point, away from Γ, VASP relaxed 39 defect structures with PBEsol, and then, with r²SCAN, the best at each charge that the defect held. A relaxation stops, often at its first step in the second functional, once it is predicted to gain under 4 meV more in the first or 8 meV in the second (16 after its first step), and that gain is counted. One that runs out of steps may have up to 50 meV left. The size correction (after Kumagai and Oba) uses a static permittivity of 9.4 to 11.4 by axis. Of the structures in PBEsol, 12 began from random distortions, at charges of +1, 0 and −1. Where PBEsol left other forms near the best there, the lowest few were relaxed in r²SCAN too. That stage found no clearly lower state that is counted.", "Only the nearest neighbours are listed, so longer bonds may be left out.", "Every value leaves out spin–orbit coupling, which in r²SCAN hardly changes the host's gap.", "The host was relaxed with its symmetry kept. On a coarser k-mesh that both codes took, VASP's gap with the supercell's PAW files differs from our DFT code's in HSE06 by −0.025 eV (−0.3%), and in DD-RSH-CAM by −0.117 eV (−1.2%). The conduction-band bottom is set by our DFT code's gap, so depths below it from VASP's cells would change by as much against VASP's own.", "DD-RSH-CAM's share of exact exchange comes from the electronic permittivity in r²SCAN, and wasn't made self-consistent. Fitted to the screening in the random-phase approximation on r²SCAN's bands, its inverse range is 1.56 Å⁻¹.", "The search can still miss a lower structure. In 91 settled defects of a random sample, twelve further random starting structures at each charge that they held lowered the least energy at some Fermi level by over 0.1 eV in 11, in r²SCAN's first supercell. The median of those falls was 0.4 eV (17% of the gap), and the largest 1.9 eV. Counting unstable charges too, 27 of 424 states fell by over 0.1 eV. This record's values include no such further random structures.", "To scale any error here, 0.1 eV is 1.2% of this crystal's gap in HSE06. The tests and other runs of ours that the methods' notes cite mostly used earlier builds of the programs."], "on r²SCAN": ["Aligned by the mean electrostatic potential, HSE06's valence-band top lies 0.88 eV below r²SCAN's, and its conduction-band bottom 0.07 eV above r²SCAN's, whose gap is 7.15 eV with the supercell's settings. Unless it is said below, a deep level stays put while those edges move, so its depth changes by that edge's shift.", "With r²SCAN, VASP also relaxed the states that are stable or nearly so in a larger supercell, of 190 atoms whose images lie 12.7 Å apart, and corrected them likewise. That changed their energies by 0.00 eV at 0 with the hole trapped and −0.05 eV at −1. The results include those changes, while the structures and the relaxation that follows a capture are the first cell's. Any other charge takes the change of the nearest one that was repeated without a trapped carrier. Counting from the valence-band top, the first cell alone gave (0/−1) at 2.09 eV.", "At the level (0/−1) the hole is localised on a single Zn (one with 6 O neighbours). Its energy is taken from the orbital that it empties, in the distorted cell with that orbital filled, since r²SCAN would spread it out, and moves with the valence-band top from r²SCAN to HSE06. It isn't known whether the defect can turn positive, since no starting structure put a second hole into the first one's distortion.", "At a charge of −1, it has 6 O at 1.93 to 2.19 Å, where Al had 6 O at 1.86 to 1.97 Å. At a charge of 0 the defect has the localised hole. 39% of its orbital is on one Zn, with 52% in all on four O nearby. The Zn's 6 bonds to O, of 1.93 to 2.19 Å, change by between −0.15 and +0.02 Å.", "The following capture's numbers are only for information, and aren't settled, since the carrier is loosely trapped, and in an earlier test in GaN such a one's emission came out 0.8 eV too low, or 23% of its gap. At a charge of 0 the defect can capture an electron from the conduction-band bottom, which frees 6.08 eV. The atoms then move, by 1.4 amu^½ Å in mass-weighted distance, and give 1.00 eV to phonons, so the emission peaks at 5.08 eV. Of that relaxation, 0.47 eV is the correction for the cell's size, mostly for the ions' polarisation beyond it. The motion and its forces are only those within the cell. By the forces that set off that motion, the phonons' mean energy is 84 meV, and so the Huang–Rhys factor is 12. That makes the band 0.68 eV wide at half its height in the cold, and 0.71 eV at 300 K. The two states' parabolas cross 6.5 eV up, which is the classical barrier to capture without light. Any error in HSE06's gap passes into these energies.", "At a charge of +1, r²SCAN's own state would be stable. It is left out, since this method can't put a further hole's energy on the same footing as the trapped first one's, so the defect may well turn positive.", "These further numbers aren't settled. A state at a charge of +1 isn't counted, since this method can't put a further, loosely held hole on the same footing as the trapped first one. If it is counted, then by r²SCAN's own states, at +1, 0, −1 and −3, without the trapped one, (+1/0) lies 1.04 eV above the valence-band top.", "By this method a hole also traps itself in the perfect crystal, by 0.80 eV, so no more than the rest of its depth binds it to the defect.", "With the Fermi level at the valence-band top, the formation energy is 22.04 eV at a charge of −3. By these runs that charge is never stable, and in a larger cell the defect may not keep it.", "O₂ is taken as no richer than at 1000 K and 1 bar, and all else is at 0 K. With the Fermi level less than 3.93 eV below the conduction-band bottom its energy is below zero, so it would form until it had pushed the Fermi level back.", "In GaN, two holes that spread as far over their neighbours as this one still came out about 0.2 eV too deep, or 6% of its gap, in the larger supercell. HSE06 often makes so wide a gap too narrow, by a few tenths of an eV or, in the widest, by over 2 eV, so levels may lie further from one edge or both than is given, and one just inside the true gap may be missed. The edges' error also passes into the formation energies of charged states, and of those with a shallow or localised carrier.", "The chemical potentials rest on energies at 0 K in r²SCAN, by our DFT code, of the elements, the host and any competing phases, each relaxed within its symmetry and searched for lower magnetic states in small cells. Those phases were picked from lists of known and predicted crystals by earlier calculations and learned potentials' estimates, so one may have been missed. Unmeasured cells that seem to be only the host with a little of the guest weren't counted."], "on HSE06": ["Our DFT code then relaxed the perfect cell and seven of the defect's structures in HSE06, on the same lattice. The perfect cell's atoms hardly moved. The valence-band top and the gap of 8.12 eV are HSE06's by our DFT code for the crystal's own cell, whose atoms were relaxed likewise, but on a k-mesh and with its symmetry kept. That widened the gap by 0.01 eV.", "At each structure's end our DFT code searched for a lower electronic state, with the net spin free. The atoms were held in that search, so it can miss a state that is lower only once they have moved. For the states that count it found none more than 0.03 eV lower.", "At a charge of +1 the defect was also relaxed from the structure and spin that it has in DD-RSH-CAM, which gave no clearly lower state that it holds tightly. At a charge of 0 the defect was also relaxed from the structure and spin that it has in DD-RSH-CAM, which gave no clearly lower state that it holds tightly.", "With r²SCAN, VASP also relaxed the states that are stable or nearly so in a larger supercell, of 190 atoms whose images lie 12.7 Å apart, and corrected them likewise. That changed their energies by 0.00 eV at 0 and −0.05 eV at −1. HSE06 wasn't run in that cell, and its energies at those charges are given the same changes. Any other charge takes the change of the nearest one that was repeated without a trapped carrier. Where its own hole is spread and not trapped, that state takes the change of the one without it.", "As the Fermi level rises through the gap, the defect's charge goes from +1 to 0, then −1. (+1/0) lies 0.61 eV above the valence-band top and 7.51 eV below the conduction-band bottom. (0/−1) lies 1.02 eV above the valence-band top and 7.10 eV below the conduction-band bottom.", "Counting from the valence-band top, the study from r²SCAN's energies, in HSE06's gap of 8.11 eV on r²SCAN's structure, has (0/−1) at 2.03 eV. That study's energy at a charge of 0 isn't plain r²SCAN's, whose self-interaction tends to spread a carrier. The trapped hole's energy is taken from its orbital, as calculated in the same structure without that carrier.", "At a charge of −1, it has 6 O at 1.93 to 2.19 Å, where Al had 6 O at 1.86 to 1.97 Å. At a charge of 0, with one unpaired electron and 82% of the atoms' spin on four O and one Zn, it has 6 O at 1.93 to 2.13 Å, where Al had 6 O at 1.86 to 1.97 Å. At a charge of +1, with two unpaired electrons and 81% of the atoms' spin on six O and one Zn, it has 6 O at 1.92 to 2.07 Å, where Al had 6 O at 1.86 to 1.97 Å.", "The defect's own relaxation in HSE06 gained 0.05 eV at +1, 0.03 eV at 0, 0.00 eV at −1 and 0.01 eV at −3. With self-interaction taken out, the study in r²SCAN traps a hole 2.03 eV from the valence-band top, at a charge of 0. Methods can differ by half an eV or more on such a carrier, even on one structure.", "At a charge of 0 the defect can capture an electron from the conduction-band bottom, which frees 7.10 eV. The atoms then move, by 1.2 amu^½ Å in mass-weighted distance, and give 0.85 eV to phonons, so the emission peaks at 6.25 eV. Of that relaxation, 0.46 eV is the correction for the cell's size, mostly for the ions' polarisation beyond it. The motion and its forces are only those within the cell. By the forces that set off that motion, the phonons' mean energy is 82 meV, and so the Huang–Rhys factor is 10. That makes the band 0.62 eV wide at half its height in the cold, and 0.65 eV at 300 K. The two states' parabolas cross 11.6 eV up, which is the classical barrier to capture without light. Any error in HSE06's gap passes into these energies. Stiff modes rule the phonons' mean energy, so the Huang–Rhys factor is a lower bound. This hybrid's light, as it's calculated here, wasn't checked against measurement.", "No starting structure put a second hole into the first one's distortion, so a state with two may lie lower than any here, which would deepen its level or add one.", "HSE06 often makes so wide a gap too narrow, by a few tenths of an eV or, in the widest, by over 2 eV, so levels may lie further from one edge or both than is given, and one just inside the true gap may be missed.", "The search can miss holes that are trapped on separate anions, and the hybrid was given a further start for them only where its notes say so, on one choice of atoms. So a state with several holes may lie lower than any here, by some tenths of an eV or more, which would move or add levels on the valence band's side."], "on DD-RSH-CAM": ["Our DFT code then relaxed the perfect cell and seven of the defect's structures in DD-RSH-CAM, on the same lattice. The perfect cell's atoms hardly moved. The valence-band top and the gap of 9.99 eV are DD-RSH-CAM's by our DFT code for the crystal's own cell, whose atoms were relaxed likewise, but on a k-mesh and with its symmetry kept. That widened the gap by 0.01 eV. DD-RSH-CAM's share of exact exchange falls from 100% at short range to 32% at long range, which is the inverse of the crystal's electronic permittivity, and is half way between at 0.3 Å.", "At each structure's end our DFT code searched for a lower electronic state, with the net spin free. The atoms were held in that search, so it can miss a state that is lower only once they have moved. For the states that count it found none more than 0.03 eV lower.", "At a charge of +1 the defect was also relaxed from the structure and spin that it has in HSE06, which gave no clearly lower state that it holds tightly. At a charge of 0 the defect was also relaxed from the structure and spin that it has in HSE06, which gave no clearly lower state that it holds tightly.", "With r²SCAN, VASP also relaxed the states that are stable or nearly so in a larger supercell, of 190 atoms whose images lie 12.7 Å apart, and corrected them likewise. That changed their energies by 0.00 eV at 0 and −0.05 eV at −1. DD-RSH-CAM wasn't run in that cell, and its energies at those charges are given the same changes. Any other charge takes the change of the nearest one that was repeated without a trapped carrier. Where its own hole is spread and not trapped, that state takes the change of the one without it.", "As the Fermi level rises through the gap, the defect's charge goes from +1 to 0, then −1. (+1/0) lies 1.95 eV above the valence-band top and 8.04 eV below the conduction-band bottom. (0/−1) lies 2.29 eV above the valence-band top and 7.70 eV below the conduction-band bottom.", "Counting from the valence-band top, the study from r²SCAN's energies, in HSE06's gap of 8.1 eV, has (0/−1) at 2.03 eV. That puts (0/−1) 6.08 eV below HSE06's conduction-band bottom. That study's energy at a charge of 0 isn't plain r²SCAN's, whose self-interaction tends to spread a carrier. The trapped hole's energy is taken from its orbital, as calculated in the same structure without that carrier.", "At a charge of −1, it has 6 O at 1.94 to 2.18 Å, where Al had 6 O at 1.86 to 1.97 Å. At a charge of 0, with one unpaired electron and 81% of the atoms' spin on one O, it has 5 O at 1.89 to 2.20 Å, where Al had 6 O at 1.86 to 1.97 Å (of which 1 O is now 2.40 Å away). At a charge of +1, with two unpaired electrons and 81% of the atoms' spin on two O, it has 4 O at 1.87 to 2.16 Å, where Al had 6 O at 1.86 to 1.97 Å (of which 2 O are now 2.43 to 2.47 Å away), and lies 0.4 Å off the site.", "At a charge of −3 it can rearrange, but the best such structure that was found misses being stable by 0.55 eV where it comes nearest: it has 3 O at 1.97 Å, where Al had 6 O at 1.86 to 1.97 Å (of which 3 O are now 2.86 Å away), and lies 1.0 Å off the site.", "The defect's own relaxation in DD-RSH-CAM gained 1.20 eV at +1, 0.69 eV at 0, 0.01 eV at −1 and 0.05 eV at −3. With self-interaction taken out, the study in r²SCAN traps a hole 2.03 eV from the valence-band top, at a charge of 0. Methods can differ by half an eV or more on such a carrier, even on one structure.", "At a charge of 0 the defect can capture an electron from the conduction-band bottom, which frees 7.70 eV. The atoms then move, by 1.8 amu^½ Å in mass-weighted distance, and give 1.65 eV to phonons, so the emission peaks at 6.05 eV. Of that relaxation, 0.46 eV is the correction for the cell's size, mostly for the ions' polarisation beyond it. The motion and its forces are only those within the cell. By the forces that set off that motion, the phonons' mean energy is 74 meV, and so the Huang–Rhys factor is 22. That makes the band 0.82 eV wide at half its height in the cold, and 0.87 eV at 300 K. The two states' parabolas cross 5.6 eV up, which is the classical barrier to capture without light. Any error in DD-RSH-CAM's gap passes into these energies. Stiff modes rule the phonons' mean energy, so the Huang–Rhys factor is a lower bound. This hybrid's light, as it's calculated here, wasn't checked against measurement.", "No starting structure put a second hole into the first one's distortion, so a state with two may lie lower than any here, which would deepen its level or add one.", "In our tests on oxides of Zn, Cd or main-group metals, DD-RSH-CAM's gap was usually wider than the measured one, in nine of them by 0.7 eV on average. So this gap may be too wide, and levels may lie nearer one edge or both than is given.", "The search can miss holes that are trapped on separate anions, and the hybrid was given a further start for them only where its notes say so, on one choice of atoms. So a state with several holes may lie lower than any here, by some tenths of an eV or more, which would move or add levels on the valence band's side."]}, "run_times": ["HSE06 single point, with a search for lower states, in our DFT code (80 atoms): 145 s on 8 vCPUs (AMD EPYC).", "HSE06 relaxation, with a search for lower states, in our DFT code, 5 runs (80 atoms): 60 to 1,570 s each on 8 vCPUs (AMD EPYC, Intel Xeon).", "HSE06 band edges of the host in our DFT code (10 atoms): 10 s on 16 vCPUs (AMD EPYC).", "HSE06 relaxation of the host's own cell in our DFT code (10 atoms): 27 s on 8 vCPUs (Intel Xeon).", "HSE06 band edges of the host in our DFT code (10 atoms): 23 s on 8 vCPUs (AMD EPYC).", "HSE06 relaxation, with a search for lower states, in our DFT code, 3 runs (80 atoms): 17 to 52 s each on one H200.", "DD-RSH-CAM single point, with a search for lower states, in our DFT code (80 atoms): 190 s on 8 vCPUs (AMD EPYC).", "DD-RSH-CAM relaxation, with a search for lower states, in our DFT code, 4 runs (80 atoms): 142 to 2,682 s each on 8 vCPUs (AMD EPYC, Intel Xeon).", "DD-RSH-CAM band edges of the host in our DFT code (10 atoms): 16 s on 16 vCPUs (AMD EPYC).", "DD-RSH-CAM relaxation of the host's own cell in our DFT code (10 atoms): 128 s on 8 vCPUs (Intel Xeon).", "DD-RSH-CAM band edges of the host in our DFT code (10 atoms): 110 s on 8 vCPUs (Intel Xeon).", "DD-RSH-CAM relaxation, with a search for lower states, in our DFT code, 4 runs (80 atoms): 24 to 61 s each on one H200.", "HSE06 single point, with a search for lower states, in our DFT code (80 atoms): 8 s on one H200.", "DD-RSH-CAM single point, with a search for lower states, in our DFT code (80 atoms): 10 s on one H200.", "HSE06 single point of a reference in our DFT code, 2 runs (1 to 2 atoms): 11 to 28 s each on 8 vCPUs (AMD EPYC).", "r²SCAN single point, with a search for lower states, in our DFT code, 3 runs (80 atoms): 31 to 51 s each on 8 vCPUs (AMD EPYC, Intel Xeon).", "r²SCAN single point of a reference in our DFT code, 2 runs (1 to 2 atoms): 3 to 6 s each on 8 vCPUs (AMD EPYC)."]}